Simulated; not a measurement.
{"formula": "CaYPt2Ga2", "space_group": "P-3m1", "property": "electric field gradients and quadrupole couplings", "method": {"name": "r²SCAN", "program": "dft", "known_error": "These runs use's own PAW data, which differ from the ground state's."}, "notes": ["The gradients are for atoms at rest. Vzz is the tensor's principal value of largest size. A coupling is the size of eQVzz/h, for the isotope's tabulated quadrupole moment Q (Stone, IAEA, INDC(NDS)-0833, 2021).", "Spin–orbit coupling is left out, which can move the gradients at and beside Pt. In our tests it moved some heavy elements' by next to nothing, and Bi's in Bi₂Se₃ by over half.", "We haven't compared a gradient at Pt with measurement, so the known error doesn't cover it."], "caution": "Some of these results are doubtful; see the notes after them.", "structure": {"cell": {"a": 4.379, "c": 7.448}, "sites": [["Ca", "1a", 0, 0, 0], ["Y", "1b", 0, 0, 0.5], ["Pt", "2d", "1/3", "2/3", 0.2749], ["Ga", "2d", "1/3", "2/3", 0.7378]], "relaxed_in": "r²SCAN", "starting_structure": "a calculated one from the Alexandria database"}, "values": {"sites": {"Ca": {"Vzz_1e21_V_per_m2": -1.82, "asymmetry": 0.0, "isotope": "43Ca", "quadrupole_coupling_size_MHz": 1.79, "highest_NQR_line_MHz": 0.385}, "Y": {"Vzz_1e21_V_per_m2": -2.16, "asymmetry": 0.0}, "Pt": {"Vzz_1e21_V_per_m2": 31.0, "asymmetry": 0.0, "Vzz_axis": "along c"}, "Ga": {"Vzz_1e21_V_per_m2": 16.2, "asymmetry": 0.0, "isotope": "69Ga", "quadrupole_coupling_size_MHz": 66.9, "highest_NQR_line_MHz": 33.5}}}, "ground_state": {"method": "r²SCAN", "program": "dft", "energy_above_hull_meV_per_atom": 43, "magnetic_order": "none"}, "notes_on_the_results": {"notes": ["By Löwdin's projections in the DFT code, Pt's d orbitals hold 9.04 electrons, and dxy + dx²−y² − (dxz + dyz)/2 − dz² is −0.11, with z along the axis of Vzz. These counts move charge from anions to cations, so they compare only between sites with like neighbours, and to about 0.03 electron. A positive imbalance makes Vzz more positive, but uneven p orbitals, which aren't counted, often outweigh it.", "The gradient at Pt is what is left of large parts that cancel.", "At Ca, Y and Ga, a coarser mesh of k-points may change the gradient by up to a quarter, or by 0.04 × 10²¹ V/m² where it is small."]}, "run_times": {"this_property": ["r²SCAN single point with electric field gradients (6 atoms, 3,600 k-points): 45 s on 4 vCPUs (Intel Xeon).", "r²SCAN single point with electric field gradients on a coarser k-mesh as a check (6 atoms, 1,944 k-points): 40 s on 4 vCPUs (Intel Xeon).", "r²SCAN single point (6 atoms, 847 k-points): 20 s on 4 vCPUs (AMD EPYC).", "Together these used 7.0 vCPU-minutes."]}}